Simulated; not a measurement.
{"formula": "ScNb2C3", "space_group": "Pnma", "property": "plasma frequency and Fermi velocity", "method": {"name": "r²SCAN", "program": "The DFT code and BoltzTraP2 26.3.1", "known_error": "In our tests on 28 metals, its plasma frequencies missed the measured ones by 13% in the median and were mostly too high, most of all in the magnets Fe and FeSn, at 1.7 and 2.6 times the measured."}, "notes": ["BoltzTraP2 interpolated the bands from 880 irreducible k-points. The sums over the Fermi surface are at 300 K, without spin–orbit coupling. The plasma frequency is Drude's, unscreened. All electrons are taken to have one mean free path λ, which isn't calculated. Correlations that make electrons heavier are left out."], "structure": {"cell": {"a": 6.381, "b": 4.516, "c": 9.573}, "sites": [["Sc", "4c", 0.1256, 0.25, 0.0811], ["Nb", "4c", 0.122, 0.25, 0.751], ["Nb", "4c", 0.1259, 0.25, 0.4162], ["C", "4c", 0.3672, 0.25, 0.5874], ["C", "4c", 0.3763, 0.25, 0.2502], ["C", "4c", 0.3782, 0.25, 0.915]], "relaxed_in": "r²SCAN", "starting_structure": "a calculated one from the Alexandria database"}, "values": {"plasma_frequency_eV": 4.04, "rms_fermi_velocity_1e5_m_per_s": 5.6, "resistivity_times_mean_free_path_1e-16_ohm_m2": 17.6, "lowest_plasma_frequency_eV": 3.45, "highest_plasma_frequency_eV": 4.56, "resistivity_times_mean_free_path_along_best_axis_1e-16_ohm_m2": 13.9, "resistivity_times_mean_free_path_along_worst_axis_1e-16_ohm_m2": 23.2}, "ground_state": {"method": "r²SCAN", "program": "dft", "energy_above_hull_meV_per_atom": 0, "magnetic_order": "none"}, "notes_on_the_results": {"notes": ["The plasma frequency is 4.56 eV along b, 4.02 along a and 3.45 along c, with a root mean square of 4.04. On their own k-mesh, these sums have 0.23 states per eV and atom at the Fermi level.", "The resistivity times λ is 13.9 × 10⁻¹⁶ Ω m² along b, 17.9 along a and 23.2 along c, with a harmonic mean of 17.6."]}, "run_times": {"this_property": ["r²SCAN single point with band energies, 7 runs (24 atoms, 168 k-points): from 17 s (bands at 64 k-points) to 52 s (bands at 880 k-points) on 16 vCPUs (AMD EPYC), summing to 3.8 min.", "BoltzTraP2, band interpolation and Boltzmann transport, 4 runs (24 atoms): from 3 s (6 bands, 144 irreducible k-points) to 7 s (8 bands, 880 irreducible k-points) on 4 vCPUs (AMD EPYC), summing to 18 s.", "Together these used 63 vCPU-minutes."]}}